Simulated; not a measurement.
{"formula": "Ba2SrSi6O12N2", "space_group": "P-3", "property": "band gap", "method": {"name": "HSE06, without phonons or spin–orbit coupling, but for the values that name the coupling", "program": "dft"}, "values": {"band_gap_eV": 6.34, "gap_type": "indirect", "valence_top_at": "A", "conduction_bottom_at": "Γ", "least_direct_gap_eV": 6.54, "least_direct_gap_at": "Γ", "band_gap_with_spin_orbit_eV": 6.34}, "structure": {"cell": {"a": 7.452, "c": 6.468}, "sites": [["Ba", "2d", "1/3", "2/3", 0.1065], ["Sr", "1a", 0, 0, 0], ["Si", "6g", 0.172, 0.4029, 0.6171], ["O", "6g", 0.0203, 0.324, 0.412], ["O", "6g", 0.0579, 0.3436, 0.8343], ["N", "2d", "1/3", "2/3", 0.5844]], "relaxed_in": "r²SCAN", "starting_structure": "a calculated one from the Open Quantum Materials Database"}, "ground_state": {"method": "r²SCAN", "program": "dft", "energy_above_hull_meV_per_atom": 0, "band_gap_eV": 5.31, "magnetic_order": "none"}, "notes_on_the_results": {"notes": ["Spin–orbit coupling doesn't change the gap in r²SCAN on this structure, and so is taken not to change HSE06's."], "on_the_method": {"known_error": "In our tests on 19 crystals other than halides to which it gave over 6 eV, HSE06 missed the measured gap, mostly an edge of absorption, by 0.65 eV on average, and was usually too narrow."}}, "run_times": {"this_property": ["HSE06 single point with band energies (23 atoms, 18 k-points, bands at 2 k-points): 35 s on 16 vCPUs (AMD EPYC).", "r²SCAN+SOC single point with band energies (23 atoms, 36 k-points, with a search for the band edges over many further k-points): 9 s on 16 vCPUs (AMD EPYC).", "Together these used 12 vCPU-minutes.", "Of these, the runs added for a study of the band edges with spin–orbit coupling (methods run: r²SCAN+SOC) used 2.4 vCPU-minutes.", "A calculation may also rest on runs that weren't added for it."]}}